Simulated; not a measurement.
{"formula": "Sr3NiGa3", "space_group": "C2/m", "property": "orbital make-up of the electronic states", "method": {"name": "r²SCAN, with Löwdin's projections of the states", "program": "our DFT code", "known_error": "In our tests on 61 crystals, our DFT code and VASP agreed within 0.05 eV on a centre and 1 point on a share nine times in ten, but another choice of orbitals often changes a share by 10 to 60% of itself, and typically moves a centre by 0.1 eV, or by 0.3 for an early metal's d and 0.7 for a metal's p."}, "notes": ["Our DFT code projects the states on free atoms' orbitals, made orthogonal by Löwdin's method, and our own script averages over energy, so counts and shares are approximate.", "A shell's centre is the mean energy of the middle 80% of its filled states, over all its element's atoms, and its marks are the means around their 10% and 90% points. Its count includes its share of the bonds, so a formally empty shell has one too.", "Energies are from the Fermi level, and states are counted down to −12 eV, or −17 for Ga 4s and Ga 4p. A shell may have gaps between its marks, so its centre is a mean and needn't be a level. Weight in a distant band can pull a mark far out, and the centre too.", "Densities of states are of both spins, and are converged to about 5%, except beside narrow peaks and in dips. Those at the Fermi level are averaged over about 0.1 eV, so beside a steep edge they take in its tail.", "The rest of the states lies in shells that aren't named, such as most elements' outer s, or in no orbital, as between the atoms. Most metals' empty p shells aren't projected on, so their neighbours' counts and shares take in part of that weight.", "The empty d shell of Sr is projected on for the shares, and not for the counts.", "The d shell of Sr is wide enough to take in part of the neighbours' states, so its weight at the Fermi level can be too high."], "structure": {"cell": {"a": 12.025, "b": 4.317, "c": 15.399, "beta": 110.54}, "sites": [["Sr", "4i", 0.0165, 0, 0.3908], ["Sr", "4i", 0.1073, 0, 0.9193], ["Sr", "4i", 0.2468, 0, 0.2369], ["Ni", "4i", 0.2743, 0, 0.6066], ["Ga", "4i", 0.3047, 0, 0.4575], ["Ga", "4i", 0.3993, 0, 0.9216], ["Ga", "4i", 0.4473, 0, 0.754]], "relaxed_in": "r²SCAN", "starting_structure": "a calculated one from the Alexandria database"}, "values": {"filled_shells": {"Ni 3d": {"electrons_per_atom": 9.0, "centre_eV": -1.63, "lower_mark_eV": -2.4, "upper_mark_eV": -0.8}, "Ga 4s": {"electrons_per_atom": 1.5, "centre_eV": -5.91, "lower_mark_eV": -7.6, "upper_mark_eV": -2.8}, "Ga 4p": {"electrons_per_atom": 2.7, "centre_eV": -1.6, "lower_mark_eV": -4.5, "upper_mark_eV": -0.2}}, "states_at_the_fermi_level_per_eV_per_atom": 0.61, "mean_states_per_eV_per_atom_in_ranges_from_the_fermi_level": {"−1.5 to 0 eV": 0.83, "−0.3 to 0 eV": 0.75, "0 to 0.3 eV": 0.6, "0 to 1.5 eV": 0.62}, "shares_at_the_fermi_level_percent": {"Ga 4p": 49, "Sr 4d": 31, "Ni 3d": 12, "Ga 4s": 2, "the rest": 6}, "states_at_the_fermi_level_per_eV_per_atom_of_its_element": {"Sr 4d": 0.44, "Ni 3d": 0.54, "Ga 4s": 0.026, "Ga 4p": 0.7}}, "ground_state": {"method": "r²SCAN", "program": "our DFT code", "energy_above_hull_meV_per_atom": 72, "magnetic_order": "none"}, "notes_on_the_results": {"notes": ["Within 1.5 eV of the Fermi level the density of states, per eV and atom and averaged over about 0.1 eV, is highest (1.95) at the lower end of that range. Within 1.5 eV of the Fermi level it is lowest (0.49) at +0.85 eV."]}, "run_times": {"this_property": ["Our DFT code, r²SCAN single point with density of states, 2 runs (14 atoms, 9×9×9 k-mesh, 16×16×16 k-mesh for the density of states): 8.3 to 9.0 min each on 16 vCPUs (Intel Xeon).", "Of these, the runs added for the analysis of the shells (methods run: r²SCAN) used 2.2 vCPU-hours.", "Of these, the runs added for the analysis of the Fermi level (methods run: r²SCAN) used 2.4 vCPU-hours.", "A calculation may also rest on runs that weren't added for it."]}}